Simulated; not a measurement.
{"formula": "LaMgRu2Ge2", "space_group": "P4mm", "property": "electric field gradients and quadrupole couplings", "method": {"name": "r²SCAN", "program": "dft", "known_error": "In our tests on 74 crystals, 83 quadrupole couplings of various elements lay typically 10% from the measured ones, and within 25% four times in five, though small ones can be far off."}, "notes": ["The gradients are for atoms at rest. Vzz is the tensor's principal value of largest size. A coupling is the size of eQVzz/h, for the isotope's tabulated quadrupole moment Q (Stone, IAEA, INDC(NDS)-0833, 2021). A site's number counts its element's sites in the structure's order."], "caution": "Some of these results are doubtful; see the notes after them.", "values": {"sites": {"La": {"Vzz_1e21_V_per_m2": -7.65, "asymmetry": 0.0, "Vzz_axis": "along c (towards a neighbouring Ge)", "isotope": "139La", "quadrupole_coupling_size_MHz": 38.1, "highest_NQR_line_MHz": 8.17}, "Mg": {"Vzz_1e21_V_per_m2": -0.31, "asymmetry": 0.0, "isotope": "25Mg", "quadrupole_coupling_size_MHz": 1.51, "highest_NQR_line_MHz": 0.453}, "Ru": {"Vzz_1e21_V_per_m2": 4.85, "asymmetry": 0.29, "isotope": "101Ru", "quadrupole_coupling_size_MHz": 53.9, "highest_NQR_line_MHz": 15.9}, "Ge1": {"Vzz_1e21_V_per_m2": -0.54, "asymmetry": 0.0, "isotope": "73Ge", "quadrupole_coupling_size_MHz": 2.55, "highest_NQR_line_MHz": 0.425}, "Ge2": {"Vzz_1e21_V_per_m2": 3.54, "asymmetry": 0.0, "isotope": "73Ge", "quadrupole_coupling_size_MHz": 16.8, "highest_NQR_line_MHz": 2.79}}}, "structure": {"cell": {"a": 4.303, "c": 6.468}, "sites": [["La", "1a", 0, 0, 0], ["Mg", "1b", 0.5, 0.5, 0.3731], ["Ru", "2c", 0.5, 0, 0.6583], ["Ge", "1a", 0, 0, 0.4784], ["Ge", "1b", 0.5, 0.5, 0.8591]], "relaxed_in": "r²SCAN", "starting_structure": "a calculated one from the Open Quantum Materials Database"}, "ground_state": {"method": "r²SCAN", "program": "dft", "energy_above_hull_meV_per_atom": 47, "magnetic_order": "none"}, "notes_on_the_results": {"notes": ["At Mg, Ru, Ge1 and Ge2, a coarser mesh of k-points may change the gradient by up to a quarter, or by 0.04 × 10²¹ V/m² where it is small."]}, "run_times": {"this_property": ["r²SCAN single point with electric field gradients (6 atoms, 3,388 k-points): 17 s on 16 vCPUs (AMD EPYC).", "r²SCAN single point with electric field gradients (6 atoms, 1,536 k-points): 25 s on 4 vCPUs (AMD EPYC).", "Together these used 6.2 vCPU-minutes."]}}